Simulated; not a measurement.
{"formula": "ZnCo(PO4)(OH)", "space_group": "P-1", "property": "lattice thermal conductivity", "of": {"temperature_K": 600}, "method": {"name": "the phonons' Boltzmann equation with three-phonon, four-phonon and isotope scattering but none by spins, and wave-like tunnelling between branches, on forces from r²SCAN+U", "program": "The DFT code, phono3py 4.13 and FourPhonon 1.3, with our own scripts for the force constants", "known_error": "In our tests near 300 K, some in PBEsol, crystals that were too anharmonic for this method or had imaginary modes came out at 0.3 to 4 times the measured value."}, "notes": ["The crystal is taken as perfectly ordered, and any mixing of its elements on one kind of site, as in a solid solution, would usually lower the conductivity, and greatly if their masses differ widely.", "The forces are those of the antiferromagnetic state that was calculated, at 0 K. Heat that the spins carry is left out, and so is their scattering of phonons. That scattering would lower the lattice's part, above all where the spins are disordered. In our test at 300 K, MnF₂, MnO and MnTe, and NiO and Fe₂O₃ with a U, came out at 0.7 to 1.4 times their measured conductivities, but Cr₂O₃ at 3.4 times.", "An element's sites are numbered in the order in which the structure lists them.", "Wavevectors q are in the reciprocal axes of the conventional cell.", "The remaining notes are on the crystal's structure and ground state.", "In our tests on oxides, the gap in r²SCAN with a U missed measured ones by 0.5 eV on average, and was about as often too wide as too narrow.", "r²SCAN+U can choose the wrong magnetic order, or give one to a crystal that really has none."], "caution": "Some of these results are doubtful; see the notes after them.", "structure": {"cell": {"a": 5.27, "b": 5.581, "c": 7.371, "alpha": 94.79, "beta": 100.01, "gamma": 92.91}, "sites": [["Zn", "2i", 0.3878, 0.292, 0.3655], ["Co", "1a", 0, 0, 0], ["Co", "1c", 0, 0.5, 0], ["H", "2i", 0.0922, 0.7573, 0.7196], ["P", "2i", 0.4444, 0.2019, 0.7821], ["O", "2i", 0.0523, 0.2742, 0.2179], ["O", "2i", 0.2577, 0.2501, 0.9163], ["O", "2i", 0.2737, 0.774, 0.1168], ["O", "2i", 0.379, 0.9494, 0.6784], ["O", "2i", 0.4122, 0.3902, 0.6356]], "relaxed_in": "r²SCAN+U (U = 2.3 eV on Co)", "starting_structure": "a calculated one from the Materials Project"}, "values": {"conductivity_W_per_m_K": null}, "ground_state": {"method": "r²SCAN+U", "program": "dft", "energy_above_hull_meV_per_atom": 0, "magnetic_order": "antiferromagnetic"}, "notes_on_the_results": {"notes": ["The conductivity isn't settled, since the calculation gives its phonons a mean width of 9.5% of their frequencies, which is too wide for the method, whose limit is 8%. That width may be the method's error, since the crystal has stiff bonds, with phonons up to 3612 cm⁻¹, and where such bonds swing, as in a molecular ion, this method can overstate four-phonon scattering. Without four-phonon scattering, whose calculated rates are unsure once they are so high, the mean width would be 4.5%. The fitted force constants give no imaginary phonon.", "The solution itself came to 2.25 W/(m K), as a mean over directions. That and the figures below may be far off, and count as no values. In our tests, crystals that were too anharmonic mostly came out at 0.4 to 0.9 times their measured conductivities, but CuI at 4 times. The force constants were fitted to the forces in 70 randomly displaced supercells, with Born charges found by perturbation theory with PBEsol+U, on the crystal as relaxed in that, with a U of 3.32 eV on Co.", "By direction, the solution came to 2.51 W/(m K) along a, 2.52 along b and 1.79 along c, and its principal values are 1.62, 2.25 and 2.87. The lowest lies 12° from the normal to a and b.", "The heat capacity is 2.96 MJ/(m³ K). In displacements as large as classical thermal motion's, the cubic forces are 21% of the harmonic ones. The strongest bonds set that figure, which says little of a loosely held atom. Over all the modes, most of which carry little heat, the phonons' widths are on average 9.5% of their frequencies, and would be 4.5% without four-phonon scattering. Four-phonon collisions make 32% of the scattering of those that carry the heat.", "Half of the heat is carried by phonons below 57 cm⁻¹, and nine tenths below 174, in a spectrum that reaches 3612 and whose widest gap runs from 1155 to 3584. Half is carried by free paths of over 9.4 nm, in modes that hold 0.92% of the heat capacity. Half is carried by phonons that are faster than 2.7 km/s, and half by those that live longer than 3.2 ps. These medians follow whichever modes still carry the heat, so more scattering can raise them.", "By frequency, in steps of 50 cm⁻¹ from zero, the shares of the heat are 38, 37, 12, 5, 2 and 1%, with 4% above 300. By branch, counted from the lowest at each wavevector, the first 6 carry 27, 29, 16, 3, 3 and 3%, and the other 48 together 19%.", "These are the 8 modes with the largest shares of the heat on this mesh of 315 wavevectors, each with its number of equivalent wavevectors, its frequency, speed and lifetime, and their joint share: branch 2 at q = (0, 0, 1/5), ×2, 27 cm⁻¹, 2.9 km/s, 20 ps, 2.6%; branch 1 at q = (0, 1/7, 0), ×2, 23 cm⁻¹, 2.7 km/s, 20 ps, 2.1%; branch 3 at q = (1/9, 0, 0), ×2, 42 cm⁻¹, 5.3 km/s, 6.3 ps, 2.0%; branch 2 at q = (0, 1/7, 0), ×2, 27 cm⁻¹, 3.3 km/s, 12 ps, 2.0%; branch 3 at q = (0, 1/7, 0), ×2, 52 cm⁻¹, 5.5 km/s, 4.4 ps, 1.9%; branch 1 at q = (1/9, 0, 0), ×2, 16 cm⁻¹, 2.5 km/s, 26 ps, 1.9%; branch 2 at q = (1/9, 1/7, 0), ×2, 41 cm⁻¹, 3.3 km/s, 14 ps, 1.7%; branch 3 at q = (0, 0, 1/5), ×2, 41 cm⁻¹, 4.5 km/s, 5.3 ps, 1.7%. The modes nearest Γ also stand for the longer waves that the mesh misses, so their shares, and those of the lowest frequencies, depend on the mesh. The four-phonon rates are sampled at random, so the lifetime and share of a mode that is scattered mostly that way can be far off.", "It would be 40% higher without four-phonon scattering, the same with one isotope of each element, and the same by relaxation times, which treat every collision as resisting the flow. Tunnelling between modes gives 28% of it, or 0.64 W/(m K), which is left out of the shares of the heat above. Our own correction for the longest sound waves, which phono3py's mesh samples poorly, gives 11% of the conductivity. In grains of 100 nm, whose walls scatter every phonon, it is 2.01 W/(m K), or 89% as much. That includes 0.64 W/(m K) of tunnelling, which was calculated again with the walls' scattering added to the modes' widths. Of the heat in those grains, tunnelling aside, half is carried below 64 cm⁻¹ and nine tenths below 189, and the lowest three branches carry 68%. With tunnelling, the conductivity within such a grain is 2.30 W/(m K) along a, 2.23 along b and 1.59 along c. Tunnelling isn't calculated again for the mean values without four-phonon scattering and with one isotope of each element, but is held at 0.64 W/(m K).", "By the fitted force constants, the lowest optical mode at Γ is 87 cm⁻¹, with 78% of its kinetic energy on Zn and 19% on O; and the lowest mode of the waves that double the cell, at q = (0, 0, 1/2), is 37 cm⁻¹, moving the atoms mostly along a, with 35% of its kinetic energy on O (11% on O2), 29% on Co (15% on Co2 and 14% on Co1), 22% on Zn and 14% on P. Under 40 cm⁻¹ the fit can be off by tens of cm⁻¹, and can hide a weak instability. A mode can be low because its atoms are heavy, so these shares needn't show which atom is held most loosely.", "At 600 K its phonons are strongly damped. Heat then also shifts their frequencies, which is left out, and can change the value by a third or more. The widths and the four-phonon share may be too high, and the conductivity too low, since the crystal has stiff bonds, with phonons up to 3612 cm⁻¹, and where such bonds swing, as in a molecular ion, this method can overstate four-phonon scattering. Hydrogen's zero-point motion is large, and its effect on the force constants is left out. In our test, r²SCAN gave LiH 1.5 times its measured conductivity, and NaH 3 times a pressed pellet's.", "A separate calculation of its harmonic spectrum, by frozen waves, found no imaginary mode at its own wavevectors."]}, "run_times": {"this_property": ["Drawing of randomly displaced supercells: 4 s on 4 vCPUs (AMD EPYC).", "r²SCAN+U single point, 74 runs (spin-polarised): from 23 s (108 atoms, 2 k-points) to 2.8 min (180 atoms, 6 k-points) on 16 vCPUs, summing to 77 min.", "PBEsol+U single point, 3 runs (36 atoms, spin-polarised): from 12 s (24 k-points) to 33 s (105 k-points) on 16 vCPUs (AMD EPYC), summing to 60 s.", "PBEsol+U search for the lowest filling of the orbitals (36 atoms, 8 k-points, spin-polarised, light settings): 27 s on 4 vCPUs (AMD EPYC).", "PBEsol+U relaxation (36 atoms, 24 k-points, spin-polarised, 7 steps): 25 s on 16 vCPUs (AMD EPYC).", "PBEsol+U single point with band energies, 2 runs (36 atoms, 105 k-points, spin-polarised): 56 s (bands at 83 k-points) and 65 s (bands at 107 k-points) on 16 vCPUs (AMD EPYC).", "PBEsol+U DFPT permittivity and Born charges with their ground state (36 atoms, 40 k-points, further k-points of its own for the field's response, spin-polarised): 4.0 min on 16 vCPUs (AMD EPYC).", "phono3py and FourPhonon, phonon Boltzmann transport with three-phonon scattering and randomly sampled four-phonon processes, after a fit of force constants to given forces (18 atoms, 315 three-phonon q-points): 11 min on 16 vCPUs (Intel Xeon).", "Together these used 25 vCPU-hours."]}}